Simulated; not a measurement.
{"formula": "Tb2Co2Al", "space_group": "Immm", "property": "plasma frequency and Fermi velocity", "method": {"name": "r²SCAN", "program": "Our DFT code and BoltzTraP2 26.3.1", "known_error": "In our tests on 28 metals, its plasma frequencies missed the measured ones by 13% in the median and were mostly too high, most of all in the magnets Fe and FeSn, at 1.7 and 2.6 times the measured."}, "notes": ["BoltzTraP2 interpolated the bands from 2414 irreducible k-points. The sums over the Fermi surface are at 300 K, without spin–orbit coupling. The plasma frequency is Drude's, unscreened. All electrons are taken to have one mean free path λ, which isn't calculated. Correlations that make electrons heavier are left out.", "These are the figures of the magnetic order that is given, and can change much with that order.", "The remaining notes are on the crystal's structure and ground state.", "Tb is calculated as trivalent, with its 4f electrons held in the core, so their moment and levels are left out. Its PAW file is pslibrary's, regenerated with an added f projector that was set by agreement with VASP.", "r²SCAN puts the magnetic metals Cr, Fe and Co too low in energy beside many of their compounds, so one that has been made can seem unstable, most of all where that element is among its competing phases.", "r²SCAN can give a metal moments that are too large, or that the real one lacks, and can choose the wrong order."], "caution": "The crystal's structure or ground state is in some doubt; see the notes after the results.", "structure": {"cell": {"a": 4.12, "b": 5.332, "c": 8.542}, "sites": [["Tb", "4i", 0, 0, 0.2951], ["Co", "4g", 0, 0.2876, 0], ["Al", "2b", 0, 0.5, 0.5]], "relaxed_in": "r²SCAN", "starting_structure": "a calculated one from the Materials Project"}, "values": {"plasma_frequency_eV": 2.31, "rms_fermi_velocity_1e5_m_per_s": 2.37, "resistivity_times_mean_free_path_1e-16_ohm_m2": 23.7, "lowest_plasma_frequency_eV": 2.24, "highest_plasma_frequency_eV": 2.39, "resistivity_times_mean_free_path_along_best_axis_1e-16_ohm_m2": 22.7, "resistivity_times_mean_free_path_along_worst_axis_1e-16_ohm_m2": 24.8}, "ground_state": {"method": "r²SCAN", "program": "our DFT code", "energy_above_hull_meV_per_atom": 12, "magnetic_order_without_4f_moments": "antiferromagnetic"}, "notes_on_the_results": {"notes": ["The plasma frequency is 2.39 eV along a, 2.29 along b and 2.24 along c, with a root mean square of 2.31.", "The resistivity times λ is 22.7 × 10⁻¹⁶ Ω m² along a, 23.5 along b and 24.8 along c, with a harmonic mean of 23.7.", "The remaining notes are on the crystal's structure and ground state.", "In its magnetic order, a distortion strains the crystal by up to 0.4% and shifts atoms by up to 0.02 Å, which is averaged out in the structure that is given."]}, "run_times": {"this_property": ["Our DFT code, r²SCAN single point with band energies, 11 runs (10 atoms, 512 k-points, spin-polarised): from 17 s (bands at 111 k-points) to 46 s (bands at 604 k-points) on 16 vCPUs (AMD EPYC), summing to 6.5 min.", "BoltzTraP2, band interpolation and Boltzmann transport, 4 runs (10 atoms): from 5 s (14 bands, 111 irreducible k-points) to 33 s (16 bands, 2,414 irreducible k-points) on 4 vCPUs (Intel Xeon), summing to 52 s.", "Together these used 1.8 vCPU-hours."]}}